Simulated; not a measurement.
{"formula": "CuInSe2", "space_group": "I-42d", "property": "point defect", "of": {"defect": "In on Cu's site"}, "method": {"name": "HSE06 supercell at one k-point, with the atoms relaxed from where r²SCAN left them after a search in PBEsol, and corrected for its size, with r²SCAN's changes of energy in a larger supercell of 128 atoms", "program": "VASP 6.6.1, with our DFT code for the band gap and the permittivities, and pydefect 0.10.1 for the correction", "known_error": "This sort of defect wasn't checked systematically, but donors' levels deeper than 0.1 eV were 0.3 eV from measured ones on average, and anion vacancies' 0.5 eV; those tests had no larger supercell, no relaxation in the hybrid and no host whose gap r²SCAN closes."}, "notes": ["A shallow level's depth isn't the hybrid's own, since the model takes its mass and permittivity from the study in r²SCAN.", "The remaining notes are on the crystal's structure and ground state.", "r²SCAN puts Cu's and Ag's filled d levels too high, so such a compound's gap is typically 0.6 to 1.1 eV too narrow, and can close."], "caution": "Some of these results are doubtful; see the notes after them.", "values": {"host_band_gap_eV": 0.86, "stable_charges": [2, 1, 0], "further_charges_may_be_stable": true, "transition_levels": [{"charges": "+2/+1", "above_valence_band_eV": 0.84, "below_conduction_band_eV": 0.02, "kind": "shallow donor"}, {"charges": "+1/0", "above_valence_band_eV": 0.86, "below_conduction_band_eV": 0.0, "kind": "shallow donor"}]}, "structure": {"cell": {"a": 5.803, "c": 11.67}, "sites": [["Cu", "4a", 0, 0, 0], ["In", "4b", 0, 0, 0.5], ["Se", "8d", 0.2205, 0.25, 0.125]], "relaxed_in": "r²SCAN", "starting_structure": "a measured one from the Crystallography Open Database"}, "ground_state": {"method": "r²SCAN", "program": "our DFT code", "energy_above_hull_meV_per_atom": 0, "magnetic_order": "none"}, "notes_on_the_results": {"notes": ["Charges from +2 to 0 were calculated, in a supercell of 48 atoms whose images lie 10.9 Å apart. There, at one mean-value k-point, away from Γ, VASP relaxed nine defect structures with PBEsol, and then, with r²SCAN, the best at each charge that the defect held. A relaxation stops, often at its first step in the second functional, once it is predicted to gain under 4 meV more in the first or 8 meV in the second, and that gain is counted. One that runs out of steps may have up to 50 meV left. The size correction (after Kumagai and Oba) uses a static permittivity of 14.3 to 14.7 by axis, from our DFT code's perturbation theory with r²SCAN. That functional gives this crystal next to no gap, so the permittivity is a rough one, from a coarse k-mesh that avoids the points of high symmetry.", "VASP then relaxed the perfect cell and three of the defect's structures in HSE06, on the same lattice. The perfect cell's atoms moved by up to 0.03 Å, which gained 0.13 eV, and the defect's structures were given the same moves beforehand. The valence-band top is the perfect cell's highest level, moved by r²SCAN's step from its k-point to the true top. The gap of 0.86 eV is HSE06's by our DFT code on r²SCAN's structure, plus the 0.11 eV by which relaxing widened it at the cell's k-point.", "With r²SCAN, VASP also relaxed the states that are stable or nearly so in a larger supercell, of 128 atoms whose images lie 16.4 Å apart, and corrected them likewise. That changed their energies by +0.01 eV at +2. HSE06 wasn't run in that cell, and its energies at those charges are given the same changes.", "As the Fermi level rises through the gap, the defect's charge goes from +2 to +1, then 0. (+2/+1) is shallow: no deeper state of its electron was found, and a hydrogen-like model with a calculated band mass of 0.067 free-electron masses binds it by roughly 0.018 eV. (+1/0) is shallow: no deeper state of its electron was found, and a hydrogen-like model with a calculated band mass of 0.067 free-electron masses binds it by under 0.01 eV. No negative state was found to be stable in the gap.", "Counting from the valence-band top, the study from r²SCAN's energies, in HSE06's gap of 0.75 eV on r²SCAN's structure, has (+2/+1) shallow, about 0.018 eV from the conduction-band bottom by a hydrogen-like model; (+1/0) shallow, under 0.01 eV from the conduction-band bottom by a hydrogen-like model.", "At a charge of +2, it has 4 Se at 2.60 Å, where Cu had 4 Se at 2.44 Å.", "The defect's own relaxation in HSE06 gained 0.02 eV at +2, 0.01 eV at +1 and 0.01 eV at 0.", "No run was made at a negative charge, since the search stops where PBEsol shows no level of the defect's own for more electrons, so such a state isn't ruled out.", "With so narrow a gap in r²SCAN the bands are far from parabolic, so the band mass is rough, and so is a shallow level's depth. Only the nearest neighbours are listed, so longer bonds may be left out.", "In r²SCAN the crystal's bands meet or nearly do, so its step to the valence-band top is rough."]}, "run_times": {"this_property": ["Our DFT code, r²SCAN single point (8 atoms, 75 k-points): 8 s on 4 vCPUs (AMD EPYC).", "Our DFT code, HSE06 single point with band energies, 2 runs (8 atoms, 75 k-points): 48 s (bands at 1 k-point) and 62 s (bands at 3 k-points) on 16 vCPUs (AMD EPYC).", "Our DFT code, HSE06 single point (8 atoms, 75 k-points): 34 s on 16 vCPUs (AMD EPYC).", "Our DFT code, r²SCAN single point with band energies (8 atoms, 5×5×5 k-mesh, bands at 4 k-points): 9 s on 4 vCPUs (AMD EPYC).", "Our DFT code, r²SCAN DFPT permittivity and Born charges with their ground state (8 atoms, 75 k-points): 13 min on 4 vCPUs (AMD EPYC).", "Our DFT code, r²SCAN DFPT Γ-point phonons with their ground state (8 atoms, 75 k-points): 11 min on 16 vCPUs (AMD EPYC).", "pydefect, finite-size charge corrections, 13 runs: 2 to 4 s each on 4 vCPUs, summing to 33 s.", "Its runs, timed or not, include those on the perfect crystal, and the semilocal search for the defect's structures."]}}